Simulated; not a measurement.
{"formula": "TiCu2Zn", "space_group": "F-43m", "property": "relaxed structure and formation energy", "method": {"name": "r²SCAN", "program": "dft", "known_error": "On alloys and other crystals with few anions or none in our tests, it missed measured formation enthalpies by 0.05 eV per atom and volumes by 1.5% on average. Its competing phases and elements may have used any of our builds. Put on one zero, their energies agreed within 0.13 meV per atom in nine of ten, but about one magnetic run in fifty ended in another state."}, "notes": ["A learned potential took the relaxation's first steps, and DFT finished it. No distortion of lower symmetry was looked for, except any that an order of spins or orbitals brings, so the crystal may be unstable against one.", "The hull is built from a list of measured and predicted phases of these elements, in the same method. Most of those were relaxed by a learned potential and then loosely by DFT, which in a few left the potential's cell as it was.", "In our tests the cohesive energies of 22 transition metals missed by 0.4 eV per atom on average, and a compound carries its elements' errors in proportion.", "The states at the Fermi level are averaged over about 0.1 eV.", "A label such as Cu1 counts that element's sites, in the structure's order.", "The formation energy is relative to ω-Ti (lower in r²SCAN than its usual form), fcc Cu and hcp Zn."], "values": {"formation_energy_eV_per_atom": -0.13, "energy_above_hull_meV_per_atom": 60, "cohesive_energy_eV_per_atom": 3.62, "band_gap_eV": 0.0, "states_at_fermi_level_per_eV_per_atom": 0.44, "unenhanced_sommerfeld_coefficient_mJ_per_K2_per_mol_of_atoms": 1.04, "density_g_per_cm3": 7.64, "volume_Å3_per_atom": 13.05, "magnetic_order": "none", "dimensions_of_bonding": 3, "is_polar": false, "nearest_neighbours_Å": {"Cu–Cu": 2.57, "Ti–Cu": 2.57, "Ti–Zn": 2.57}, "neighbours": {"Ti": "10 Cu (4 at 2.57 and 6 at 2.97 Å) and 4 Zn at 2.57 Å", "Cu1": "4 Cu at 2.57 Å, 4 Zn at 2.57 Å and 6 Ti at 2.97 Å", "Cu2": "4 Ti at 2.57 Å, 4 Cu at 2.57 Å and 6 Zn at 2.97 Å", "Zn": "4 Ti at 2.57 Å and 10 Cu (4 at 2.57 and 6 at 2.97 Å)"}, "lowest_mixture_of_other_formulas": [{"formula": "TiCu4", "space_group": "Pnma", "share_of_atoms": 0.625, "formation_energy_eV_per_atom": -0.091, "structure_is_from": "the Materials Project"}, {"formula": "TiZn2", "space_group": "P6_3/mmc", "share_of_atoms": 0.375, "formation_energy_eV_per_atom": -0.29, "structure_is_from": "the Materials Project"}], "energy_above_that_mixture_meV_per_atom": 36}, "structure": {"cell": {"a": 5.933}, "sites": [["Ti", "4a", 0, 0, 0], ["Cu", "4b", 0.5, 0.5, 0.5], ["Cu", "4c", 0.25, 0.25, 0.25], ["Zn", "4d", 0.75, 0.75, 0.75]], "relaxed_in": "r²SCAN", "before_relaxation": {"source": "a calculated one from the Open Quantum Materials Database", "space_group": "F-43m", "cell": {"a": 5.98}, "sites": [["Ti", "4a", 0, 0, 0], ["Cu", "4b", 0.5, 0.5, 0.5], ["Cu", "4c", 0.25, 0.25, 0.25], ["Zn", "4d", 0.75, 0.75, 0.75]]}}, "notes_on_the_results": {"notes": ["The crystal lies 60 meV per atom above another structure of this formula, one from the Materials Project in space group Fm-3m. That structure has a formation energy of −0.190 eV per atom and 13.1 Å³ per atom, and is listed with 4 atoms in its primitive cell. On its own mesh of k-points, that structure's gap is zero in r²SCAN.", "No lower state came from starting with parallel or opposed spins."]}, "run_times": {"relaxation_and_ground_state": ["The learned potential PET-MAD, first guess at the structure, which DFT may not use (4 atoms): 12 s on 4 vCPUs (AMD EPYC).", "r²SCAN single point, 8 runs: from 4 s (4 atoms, 864 k-points, light settings) to 21 s (8 atoms, 432 k-points, spin-polarised, light settings) on 4 vCPUs (Intel Xeon), summing to 79 s.", "r²SCAN relaxation, 2 runs (4 atoms, 4 steps): 9 s (9×9×9 k-mesh) and 37 s (16×16×16 k-mesh) on 4 vCPUs (Intel Xeon).", "r²SCAN single point with band energies (4 atoms, 1,024 k-points, bands at 145 k-points): 14 s on 4 vCPUs (Intel Xeon).", "Together these used 10 vCPU-minutes."]}}